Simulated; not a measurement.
{"formula": "Y4GaSbTe2", "space_group": "P2/m", "property": "Bader charges", "method": {"name": "r²SCAN+rVV10, with Bader's analysis of the density", "program": "our DFT code", "known_error": "In our tests on over 100 crystals, our DFT code's and VASP's mean charges of an element differed by 0.01 e in the median, and by about 0.3 e at most, in perchlorates, where our DFT code's match a calculation with all the electrons."}, "notes": ["Sites are numbered by element in the order of the structure's list, and are given only where an element's atoms differ by 0.05 e or more.", "A Bader charge is not an oxidation state: in a salt it's usually smaller, and in an alloy it also counts how the atoms share the space.", "Our own script averages the atoms' charges, and gives any maximum of the density on a bond between two like atoms of a non-metal or metalloid to those atoms.", "Electrons between the atoms, as in an electride, count as an atom's unless the density has a maximum there.", "The values leave out spin–orbit coupling."], "structure": {"cell": {"a": 7.517, "b": 4.247, "c": 7.557, "beta": 108.71}, "sites": [["Y", "2m", 0.2432, 0, 0.7697], ["Y", "2n", 0.2342, 0.5, 0.2293], ["Ga", "1a", 0, 0, 0], ["Sb", "1e", 0.5, 0.5, 0], ["Te", "1f", 0, 0.5, 0.5], ["Te", "1g", 0.5, 0, 0.5]], "relaxed_in": "r²SCAN+rVV10", "starting_structure": "a calculated one from the Alexandria database"}, "values": {"mean_charges_e": {"Y": 1.68, "Ga": -2.05, "Sb": -1.82, "Te": -1.43}, "charges_of_unlike_sites_e": {"Te1": -1.46, "Te2": -1.4}, "mean_basin_volumes_Å3": {"Y": 17.1, "Ga": 36.5, "Sb": 40.9, "Te": 41.3}}, "ground_state": {"method": "r²SCAN+rVV10", "program": "our DFT code", "energy_above_hull_meV_per_atom": 27, "magnetic_order": "none"}, "run_times": {"this_property": ["Our DFT code, r²SCAN+rVV10 single point with Bader charges (8 atoms, 384 k-points): 15 s on 16 vCPUs (AMD EPYC)."]}}